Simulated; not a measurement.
{"formula": "CsPbI3", "space_group": "Pnma", "property": "relaxed structure and ground state", "method": {"name": "PBE", "program": "VASP 6.6.1", "in_general": "The crystal is relaxed with density functional theory in VASP, a plane-wave PAW code, using PBE, a GGA functional, with spin. DFT starts from a learned potential's guess (PET-MAD or PET-OMat) where that lies near the starting structure, and from the starting structure too where the guess goes far. A few collinear magnetic orders are tried wherever a moment survives, and the relaxation keeps the starting symmetry unless such an order lowers it. All this is at 0 K, for perfectly ordered crystals, without zero-point energy, spin–orbit coupling, a Hubbard U or long-range dispersion forces. VASP gives the energies, forces and stresses, and our own optimiser moves the atoms and the cell, with the stress corrected for the finite cutoff.", "caveats": ["Spin–orbit coupling, which is left out, may narrow this gap. In our tests on 186 insulators with lead, pooled over methods from PBE and r²SCAN to hybrids and G₀W₀, it took 0.3 eV off the gap in the median, and up to 1.4.", "Two forms have this group. This is the yellow one, and the black perovskite is calculated apart."]}, "structure": {"cell": {"a": 10.887, "b": 4.891, "c": 18.21}, "sites": [["Cs", "4c", 0.075, 0.25, 0.1737], ["Pb", "4c", 0.3365, 0.25, 0.9405], ["I", "4c", 0.2072, 0.25, 0.7872], ["I", "4c", 0.3359, 0.25, 0.5026], ["I", "4c", 0.4754, 0.25, 0.1086]], "relaxed_in": "PBE", "starting_structure": "a measured one from the Crystallography Open Database", "before_relaxation": {"space_group": "Pnma", "cell": {"a": 10.45, "b": 4.796, "c": 17.76}, "sites": [["Cs", "4c", 0.0843, 0.25, 0.1709], ["Pb", "4c", 0.3397, 0.25, 0.938], ["I", "4c", 0.2009, 0.25, 0.7872], ["I", "4c", 0.3367, 0.25, 0.5016], ["I", "4c", 0.4681, 0.25, 0.1145]]}}, "values": {"volume_Å3_per_atom": 48.48, "density_g_per_cm3": 4.94, "formation_energy_eV_per_atom": -1.049, "band_gap_eV": 2.52, "least_direct_gap_eV": 2.55, "magnetic_order": "none"}, "measured": ["Measured at 295 K: a = 10.450 Å, b = 4.796 Å and c = 17.760 Å (Straus et al., Journal of the American Chemical Society, 2019; COD 4127358). The relaxed volume is 8.9% larger. In the measured cell, the relaxed fractional coordinates put every atom within 0.13 Å of its measured place."], "notes_on_the_results": {"notes": ["Relaxed CsPbI₃: space group Pnma, 20 atoms in the primitive cell, 48.48 Å³ per atom, 4.94 g/cm³", "Neighbours: Cs has 9 I at 3.99 to 4.52 Å. Pb has 6 I at 3.13 to 3.41 Å [PbI₆ octahedron, angles 84 to 96°]. I1 has 1 Pb at 3.13 Å and 4 Cs at 3.99 Å. I2 has 2 Pb at 3.28 Å (96° apart) and 3 Cs (2 at 4.08 and 1 at 4.13 Å). I3 has 3 Pb (2 at 3.31 and 1 at 3.41 Å) and 2 Cs at 4.11 and 4.52 Å.", "Formation energy: −1.049 eV per atom, from bcc Cs (space group Im-3m), fcc Pb (space group Fm-3m) and solid I₂ (space group Cmce).", "Magnetism: no moments survive from a start with parallel spins.", "Band gap (PBE): 2.52 eV, indirect, from a point near k = (0, 0.2, 0) to the zone-boundary point k = (0.5, 0, 0.5). The least direct gap is 2.55 eV, at a point near k = (0.43, 0, 0). Spin–orbit coupling, which is left out, may narrow this gap. In our tests on 186 insulators with lead, pooled over methods from PBE and r²SCAN to hybrids and G₀W₀, it took 0.3 eV off the gap in the median, and up to 1.4. Here k is in the reciprocal axes of the conventional cell."]}, "run_times": {"this_calculation": ["VASP, PBE single point (20 atoms, 6 k-points, spin-polarised, light settings): 1.8 min on 32 vCPUs (AMD EPYC).", "The learned potential PET-OMat, finite-difference Hessian to precondition DFT's relaxation, 2 runs (20 atoms): 11 to 13 s each on 4 vCPUs (AMD EPYC).", "VASP, PBE relaxation, 2 runs (20 atoms): 2.4 min (6 k-points, 4 steps) and 8.2 min (30 k-points, 3 steps) on 32 vCPUs (AMD EPYC).", "VASP, PBE single point with band energies (20 atoms, 12 k-points, bands at 78 k-points): 7.1 min on 32 vCPUs (AMD EPYC).", "Together these used 10 vCPU-hours."]}}